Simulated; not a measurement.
{"reaction": "FeCp(SiH3)(CO)2 → FeCp(CO)2 + SiH3", "what": "Loss of SiH3 from dicarbonyl(cyclopentadienyl)(silyl)iron as a radical, in the gas", "ligands": {"Cp": "cyclopentadienyl", "SiH3": "silyl", "CO": "carbonyl"}, "about": "Each species is calculated as one uncharged molecule in vacuum, in its lowest form found, whatever its form in a real solid, liquid or vapour. Molecules are chosen to fill series, and some have never been made.", "series": ["Loss of X from FeCp(CO)2X as a radical, in the gas"], "method": {"program": "The DFT code, in Gaussian basis sets, with all electrons and scalar relativity (X2C).", "structures": "Shapes, conformers and spins were searched with the learned potential OrbMol-v2. The lowest few of each spin were then relaxed in PBE0-D3(BJ), which also gave the harmonic vibrations. That used x2c-TZVPPall on C and H, and the energies' basis on other atoms.", "energies": "Single points on those structures, each with a search for lower electronic states, in x2c-TZVPPall (quadruple zeta from K on) with added diffuse functions, and with no counterpoise correction. Open shells are unrestricted, and so is a singlet where that lowers it. Each species has the spin that is lowest in ωB97M-V, which is the main method. ωB97M(2) is a double hybrid. Its second-order term can fail badly for a partly filled d shell, above all in the first row.", "CCSD(T)": "On restricted Hartree–Fock orbitals, in x2c-TZVPPall, plus MP2's change on going to x2c-QZVPPall with added diffuse functions. Hf to Hg instead have cc-pwCVTZ-PP and cc-pwCVQZ-PP, with core potentials. The valence is correlated, with any shells just under it, and the rest is frozen. It isn't extrapolated to a complete basis.", "thermal_terms": "An ideal gas at 1 bar, of rigid rotors with PBE0-D3(BJ)'s unscaled harmonic vibrations. The entropy of modes under about 100 cm⁻¹ is damped by Grimme's formula. Only one conformer counts, so entropies and free energies of floppy molecules are rough. All the methods share these terms, and the spin–orbit shift.", "charges_and_bond_orders": "Intrinsic charges and spin populations come from the DFT code's own form of intrinsic atomic orbitals, and bond orders are Wiberg–Mayer indices in similar orbitals.", "spin_orbit_coupling": "Only degenerate radicals' first-order lowering is counted, from their PBE0 orbitals, or for a free atom from the DFT code's built-in PBE atom."}, "check_against_measurements": "This reaction counts as unchecked, as the check had too few cases like it. On 30 measured transition metals' bond enthalpies (nearly all to F, Cl or methyl, and none of them to Zr or Hf), ωB97M-V is off by a mean of 18 kJ/mol (4.8%), and passes the marks that were set beforehand.", "check_of_the_search": "Of 139 random reactions that were searched again, with 2.5 times the effort and other random starts, 0 of 263 species and 2 of 32 saddles came out over 4 kJ/mol lower. The largest fall in a barrier was 41 kJ/mol (13%). The reaction enthalpies moved by a mean of 0.1 kJ/mol (0.04%). That leaves out 1 whose repeat hadn't ended.", "doubts": ["Some of these results are doubtful; see the notes after them."], "products_less_reactants": {"enthalpy_at_298_K_kJ_per_mol": {"ωB97M-V": 246.8, "PBE0-D3(BJ)": 236.3, "r²SCAN-D4": 246.4, "ωB97M(2)": 341.8, "CCSD(T)": 272.3}, "agreement": "The 5 values agree on its sign. They span 105 kJ/mol, or 43% of ωB97M-V's.", "its_parts_kJ_per_mol": {"ωB97M-V electronic energy": 258.4, "spin–orbit shift": 0.0, "PBE0-D3(BJ) zero-point energy": -15.8, "heating to 298 K": 4.1}, "PBE0-D3(BJ)_entropy_at_298_K_J_per_mol_K": 182, "ωB97M-V_Gibbs_energy_at_1_bar_kJ_per_mol": {"298 K": 193, "500 K": 156, "700 K": 119}, "D3(BJ)_dispersion's_part_of_PBE0's_value_kJ_per_mol": 17.7}, "the_broken_bond_in_PBE0-D3(BJ)": {"ligand": "SiH3", "distances_Å": {"Fe–Si": 2.282}, "bond_order": 0.63, "relaxed_force_constant_N_per_m": 158, "ligand's_intrinsic_charge_e": -0.11, "ligand's_Bader_charge_e": 0.16, "electronic_energy_to_part_the_unrelaxed_fragments_kJ_per_mol": 257, "their_relaxation_afterwards_kJ_per_mol": {"the rest": -5, "the ligand": -5}}, "ceilings_on_the_rate": {"method": "A rough ceiling, as no path was searched: the equilibrium constant, times the rate at which the two products would rejoin if every collision of hard spheres 5 Å across did so, and at most kT/h. A barrier to rejoining, a change of spin or the need to line up makes the real rate lower, perhaps by powers of ten. It's the forward rate alone, in the high-pressure limit, so a small molecule at a reactor's pressure can be far slower, and a surface far faster. The rates aren't checked against measurements, and an error of 10 kJ/mol changes one 8-fold at 300 °C. The methods share their entropies, whose error can be tenfold too, and isn't in the spread.", "200 °C": {"log10_of_the_rate_per_s": {"ωB97M-V": -7.9, "PBE0-D3(BJ)": -6.7, "r²SCAN-D4": -7.8, "ωB97M(2)": -18.3, "CCSD(T)": -10.7}, "spread_across_methods_in_powers_of_ten": 11.6, "in_ωB97M-V": {"set_by": "the products' parting", "ΔH_kJ_per_mol": 246, "log10_of_the_prefactor_of_exp(−ΔH/RT)_per_s": 19.3}}, "300 °C": {"log10_of_the_rate_per_s": {"ωB97M-V": -3.1, "PBE0-D3(BJ)": -2.2, "r²SCAN-D4": -3.1, "ωB97M(2)": -11.8, "CCSD(T)": -5.5}, "spread_across_methods_in_powers_of_ten": 9.6, "in_ωB97M-V": {"set_by": "the products' parting", "ΔH_kJ_per_mol": 245, "log10_of_the_prefactor_of_exp(−ΔH/RT)_per_s": 19.2}}, "400 °C": {"log10_of_the_rate_per_s": {"ωB97M-V": 0.1, "PBE0-D3(BJ)": 1.0, "r²SCAN-D4": 0.2, "ωB97M(2)": -7.2, "CCSD(T)": -1.8}, "spread_across_methods_in_powers_of_ten": 8.2, "in_ωB97M-V": {"set_by": "the products' parting", "ΔH_kJ_per_mol": 244, "log10_of_the_prefactor_of_exp(−ΔH/RT)_per_s": 19.1}}}, "species": [{"species": "FeCp(SiH3)(CO)2", "name": "dicarbonyl(cyclopentadienyl)(silyl)iron", "formula": "C7H8FeO2Si", "spin": "singlet", "spins_tried": ["singlet", "triplet", "quintet"], "starts_relaxed": {"by the learned potential": 38, "by DFT, until clearly higher": 5}, "in_PBE0-D3(BJ)": {"bonds_to_the_centre": [{"ligand": "Cp", "count": 1, "binds": "by 5 of its 5 possible donor atoms", "distances_Å": {"Fe–C": [2.078, 2.078, 2.079, 2.087, 2.087]}, "sum_of_those_bonds'_orders": 1.25, "ligand's_intrinsic_charge_e": -0.25}, {"ligand": "SiH3", "count": 1, "distances_Å": {"Fe–Si": 2.282}, "bond_order": 0.63, "relaxed_force_constant_N_per_m": 158, "ligand's_intrinsic_charge_e": -0.11}, {"ligand": "CO", "count": 2, "distances_Å": {"Fe–C": 1.738}, "bond_order": 0.96, "relaxed_force_constant_N_per_m": 360, "ligand's_intrinsic_charge_e": -0.1}], "angles_degrees": {"C–Fe–C": [94], "C–Fe–Cp": [129], "C–Fe–Si": [85], "Cp–Fe–Si": [120]}, "centre's_charge_e": {"intrinsic": 0.57, "Bader": 0.45}, "dipole_moment_D": 3.83, "highest_filled_level_eV": -7.03, "orbital_gap_eV": 6.2, "zero_point_energy_kJ_per_mol": 339.3, "entropy_at_298_K_J_per_mol_K": 436, "strongest_harmonic_infrared_bands_[cm⁻¹,km/mol]": [[908, 304], [2077, 836], [2114, 692], [2164, 245], [2185, 220]], "atoms_Å": "Fe 0.000 0.000 0.000; C 1.784 -0.867 0.619; C 1.599 0.379 1.285; C 0.402 0.306 2.025; C -0.165 -0.986 1.822; C 0.696 -1.709 0.959; H 2.600 -1.123 -0.037; H 2.250 1.236 1.214; H -0.026 1.098 2.619; H -1.090 -1.347 2.241; H 0.551 -2.724 0.625; Si -0.854 -1.462 -1.530; H -1.591 -0.826 -2.660; H 0.219 -2.297 -2.151; H -1.809 -2.422 -0.898; C 0.588 0.876 -1.381; O 0.999 1.447 -2.283; C -1.569 0.746 -0.051; O -2.604 1.231 -0.060"}}, {"species": "FeCp(CO)2", "name": "dicarbonyl(cyclopentadienyl)iron", "formula": "C7H5FeO2", "spin": "doublet", "⟨S²⟩_in_ωB97M-V": 0.769, "spins_tried": ["doublet", "quartet"], "starts_relaxed": {"by the learned potential": 30, "by DFT, until clearly higher": 2}, "in_PBE0-D3(BJ)": {"bonds_to_the_centre": [{"ligand": "Cp", "count": 1, "binds": "by 5 of its 5 possible donor atoms", "distances_Å": {"Fe–C": [2.106, 2.115, 2.122, 2.132, 2.145]}, "sum_of_those_bonds'_orders": 1.06, "ligand's_intrinsic_charge_e": -0.42}, {"ligand": "CO", "count": 2, "distances_Å": {"Fe–C": 1.753}, "bond_order": 1.02, "relaxed_force_constant_N_per_m": 332, "ligand's_intrinsic_charge_e": -0.14}], "angles_degrees": {"C–Fe–C": [93], "C–Fe–Cp": [130]}, "centre's_charge_e": {"intrinsic": 0.71, "Bader": 0.79}, "centre's_intrinsic_spin_population": 1.11, "dipole_moment_D": 2.63, "highest_filled_level_eV": -6.19, "orbital_gap_eV": 4.37, "zero_point_energy_kJ_per_mol": 268.1, "entropy_at_298_K_J_per_mol_K": 401, "strongest_harmonic_infrared_bands_[cm⁻¹,km/mol]": [[589, 55], [667, 54], [831, 58], [2061, 1104], [2118, 964]], "atoms_Å": "Fe 0.000 0.000 0.000; C 1.154 -0.134 1.803; C -0.190 -0.562 2.030; C -0.439 -1.693 1.219; C 0.713 -1.932 0.438; C 1.704 -0.967 0.814; H 1.643 0.698 2.284; H -0.884 -0.119 2.727; H -1.370 -2.235 1.161; H 0.843 -2.721 -0.285; H 2.698 -0.895 0.401; C 0.605 0.276 -1.622; O 1.049 0.466 -2.659; C -0.745 1.585 0.101; O -1.196 2.633 0.193"}}, {"species": "SiH3", "name": "silyl radical", "formula": "H3Si", "smiles": "[SiH3]", "spin": "doublet", "⟨S²⟩_in_ωB97M-V": 0.751}], "notes_on_the_results": {"doubts": ["ωB97M-V's reaction energy is 26 kJ/mol below CCSD(T)'s 284 (both electronic), so the main value is unsure.", "The reaction energy by ωB97M(2) lies 95 kJ/mol outside the range of ωB97M-V, PBE0-D3(BJ) and r²SCAN-D4. Either side may be wrong, as where one determinant describes a species badly.", "CCSD(T) is unsure for FeCp(SiH3)(CO)2, whose T1 diagnostic is 0.051.", "CCSD(T) is unsure for FeCp(CO)2, whose T1 diagnostic is 0.043."]}, "run_times": ["search over shapes, conformers and spins, with the learned potential OrbMol-v2, 3 runs (4 to 19 atoms): 11 to 104 s each on 4 vCPUs (AMD EPYC, Intel Xeon).", "PBE0-D3(BJ) relaxations and vibrations, in the DFT code, 2 runs (15 to 19 atoms): 569 to 1,270 s each on 8 vCPUs (AMD EPYC).", "single points in four functionals, with PBE0's charges and bond orders, in the DFT code, 2 runs (15 to 19 atoms): 340 to 598 s each on 8 vCPUs (AMD EPYC).", "PBE0-D3(BJ) relaxations and vibrations, in the DFT code (4 atoms): 9 s on 4 vCPUs (AMD EPYC).", "single points in four functionals, with PBE0's charges and bond orders, in the DFT code (4 atoms): 11 s on 4 vCPUs (AMD EPYC).", "CCSD(T) in a triple-zeta basis, and MP2 in a quadruple-zeta one, in the DFT code, 2 runs (15 to 19 atoms): 35 to 68 s each on one H200.", "CCSD(T) in a triple-zeta basis, and MP2 in a quadruple-zeta one, in the DFT code (4 atoms): 4 s on 4 vCPUs (AMD EPYC).", "PBE0-D3(BJ) single points of the two unrelaxed fragments, in the DFT code (15 atoms): 24 s on 8 vCPUs (AMD EPYC)."]}